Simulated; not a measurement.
{"material": "A free film of α (corundum, R-3c) Al2O3 with (10-10) faces, 12 layers of cations thick, at its crystal's own lattice, with 3 × (O replaced by 2 F) on each face of the cell", "series": ["A free film of α (corundum, R-3c) Al2O3 with (10-10) faces, 12 layers of cations thick, at its crystal's own lattice, with both faces ended alike. What changes is the ending.", "A free film of α (corundum, R-3c) Al2O3 with (10-10) faces, 12 layers of cations thick, at its crystal's own lattice, with n × (O replaced by 2 F) on each face of the cell. What changes is the number n."], "method": "Plane-wave PAW DFT in VASP 6.6.1, with static nuclei and a 600 eV cutoff, on a neutral periodic film of Al48O66F12 with 14 Å of vacuum and a dipole correction. It was cut from the crystal's r²SCAN+rVV10 structure (indexed on a cell of 4.750, 4.750 and 12.963 Å at 90.0°, 90.0° and 120.0°), with a face of 4.750 × 12.963 Å at 90.0°. Energies are on a 2×1 k-mesh that is shifted off Γ. There is no vibrational energy, substrate or electrode. The learned potential PET-MAD, with an electrostatic term of ours, relaxed 1493 arrangements of a face on 3 cuts of the crystal, with the inside held, and then 95 whole films. With its steps, r²SCAN+rVV10 relaxed 8 structures, and this is the lowest that keeps the phase. The others ended +0.91, +0.91, +0.97, +1.03, +1.16, +1.19 and +1.21 eV from it. No larger cell was searched, and no other phase unless the film fell into it. Every atom was free, with no symmetry. The other functionals' values are single points on that structure and on its crystal's. By our own marks, a film keeps its phase if at most a twentieth of its middle layers' bonds break, as few are new, and as vectors they lie within 0.35 Å of the crystal's on average. A bond that moves by over 1.2 Å counts as broken.", "known_errors": ["We have no measured energy for this sort of ending.", "The crystals' ionisation energies in HSE06, one-shot or self-consistent, against 9 from photoemission on oxides and GaN: 7% off on average (our mark is 10%), and 3 are too large in size; the changes between them are 71% off (mark 50%), and 24 of 27 go the right way. This missed our marks.", "A search with twice the effort, from another seed, found a lower form, by over 0.02 J/m², in 3 of 34 films with an ending or moved ions that keep their phase. The largest gain was 0.09 J/m², or 8% of their mean surface energy.", "The records give the forms so found, but a film with no such start may have missed as much.", "In PBEsol, Quantum ESPRESSO's energies for each area differ from VASP's by 1.1% on average, in 82 of our bare films.", "On average over the 27 of our bare Al2O3 films that had both, one-shot HSE06 differs from self-consistent HSE06 by 0.2% in the energy for each area, +0.06 eV (+0.8%) in the ionisation energy and -0.01 eV (-0.2%) in the gap."], "doubts": ["Some of these results are doubtful; see the notes after them."], "thickness_at_the_crystal's_density_nm": 1.65, "r²SCAN+rVV10_phase": "Of the 152 bonds that its middle has as cut, it has broken 0, and it has made 0 new. As vectors they lie 0.02 Å from the crystal's. The coordination there is 5.8. So it keeps its phase.", "energies": {"about": "The film's energy over that of its crystal and the gases, for the area of its two faces, so it's their mean. The cell takes up 12 HF and gives off 6 H2O, as free molecules at 0 K.", "surface_energy_J_per_m2": {"r²SCAN+rVV10": 0.467, "r²SCAN": 0.259, "PBEsol": 0.371, "LDA": 0.414, "spread_as_percent_of_the_main_value": 45}, "the_compound's_usual_phase": "α (corundum, R-3c)", "the_film's_energy_over_that_phase's_crystal_and_the_gases_meV_per_cation": {"r²SCAN+rVV10": 74.8, "r²SCAN": 41.4, "PBEsol": 59.5, "LDA": 66.3}, "coverage": "4.87 × (O replaced by 2 F) per nm²", "energy_of_the_change_from_the_bare_film_eV": {"for": "each (O replaced by 2 F)", "r²SCAN+rVV10": -2.808, "r²SCAN": -2.743, "PBEsol": -2.465, "LDA": -2.797, "methods_agree_on_the_sign": "yes"}}, "r²SCAN+rVV10_stress": {"about": "The film's stress beyond its crystal's, as the mean of its two faces. It's positive where a face would shrink, and x is along the cell's first axis.", "surface_stress_N_per_m": {"xx": -0.43, "yy": -1.29, "xy": -0.43}}, "levels_eV": {"the_top's_vacuum_over_the_bottom's": {"r²SCAN+rVV10": -0.01, "r²SCAN": -0.01, "PBEsol": -0.01, "LDA": -0.01}}, "r²SCAN+rVV10_structure": {"about": "Coordinations are Hoppe's effective ones, with their weighted bond lengths. An anion's charge is Bader's, with its hydrogens'. A face's anions are those down to 1.2 Å under its outer layer of cations.", "space_group_within_0.05_A": "P-1", "its_cut_leaves_two_like_faces": true, "the_crystal": {"coordination": 5.8, "bond_A": 1.899, "bader_charge_e": 2.52, "anions": ["6 O on 4 cations at 1.91 Å, -1.68 e"]}, "layers_of_cations_from_the_top": {"coordination": [4.6, 5.4, 5.7, 5.8, 5.8, 5.8, 5.8, 5.8, 5.8, 5.7, 5.4, 4.6], "bond_A": [1.8, 1.869, 1.9, 1.897, 1.899, 1.899, 1.899, 1.899, 1.897, 1.9, 1.869, 1.8], "bader_charge_e": [2.51, 2.52, 2.52, 2.52, 2.52, 2.52, 2.52, 2.52, 2.52, 2.52, 2.52, 2.51]}, "each_face's_anions_and_any_foreign_ones_inside": {"top": ["2 F on 1 cation at 1.64 Å, -0.83 e", "3 F on 2 cations at 1.81 Å, -0.87 e", "1 F on 3 cations at 1.96 Å, -0.90 e", "4 O on 3 cations at 1.82 Å, -1.64 e", "2 O on 4 cations at 1.92 Å, -1.67 e"], "bottom": ["2 F on 1 cation at 1.64 Å, -0.83 e", "3 F on 2 cations at 1.81 Å, -0.87 e", "1 F on 3 cations at 1.96 Å, -0.90 e", "4 O on 3 cations at 1.82 Å, -1.64 e", "2 O on 4 cations at 1.92 Å, -1.67 e"]}, "cell_A": [[4.75, 0.0, 0.0], [0.0, 12.963, 0.0], [0.0, 0.0, 33.6]], "fractional_positions": {"F": "0.4769 0.5152 0.7922; 0.5135 0.8150 0.7906; 0.8369 0.5836 0.7440; 0.1800 0.4216 0.7419; 0.8382 0.9097 0.7413; 0.1722 0.7496 0.7386; 0.8284 0.5837 0.2615; 0.1622 0.4236 0.2588; 0.8214 0.9116 0.2582; 0.1643 0.7496 0.2561; 0.4867 0.5184 0.2095; 0.5201 0.8208 0.2078", "Al": "0.5077 0.5042 0.7438; 0.5217 0.8308 0.7423; 0.0039 0.6473 0.7046; 0.0095 0.3579 0.7029; 0.0151 0.8517 0.7009; 0.9716 0.1487 0.6940; 0.5038 0.9856 0.6670; 0.4735 0.1900 0.6667; 0.5105 0.4810 0.6638; 0.5073 0.6851 0.6636; 0.0056 0.5201 0.6222; 0.9929 0.3168 0.6218; 0.0040 0.8141 0.6218; 0.9972 0.0153 0.6212; 0.4999 0.1469 0.5827; 0.5009 0.8529 0.5821; 0.5022 0.6485 0.5817; 0.4974 0.3519 0.5816; 0.9986 0.1849 0.5411; 0.0014 0.6852 0.5408; 0.9992 0.4818 0.5408; 0.0016 0.9817 0.5404; 0.4990 0.3143 0.5002; 0.5010 0.8150 0.5002; 0.4995 0.5184 0.4999; 0.5014 0.0191 0.4999; 0.9988 0.3517 0.4598; 0.0012 0.8516 0.4594; 0.9990 0.6481 0.4593; 0.0018 0.1485 0.4591; 0.5031 0.9815 0.4185; 0.4982 0.6848 0.4184; 0.4995 0.4804 0.4180; 0.5005 0.1864 0.4174; 0.0031 0.3181 0.3789; 0.0076 0.0165 0.3784; 0.9964 0.5192 0.3783; 0.9950 0.8132 0.3779; 0.4932 0.6482 0.3365; 0.4903 0.8523 0.3363; 0.5268 0.1432 0.3334; 0.4966 0.3477 0.3331; 0.0287 0.1846 0.3061; 0.9853 0.4816 0.2992; 0.9914 0.9755 0.2973; 0.9968 0.6861 0.2955; 0.4786 0.5025 0.2578; 0.4927 0.8295 0.2563", "O": "0.6699 0.4184 0.7081; 0.3447 0.9132 0.7077; 0.2288 0.2402 0.7076; 0.7063 0.7500 0.7050; 0.3490 0.5825 0.7026; 0.6483 0.0927 0.7000; 0.8156 0.2576 0.6662; 0.1572 0.7476 0.6662; 0.8109 0.5842 0.6633; 0.1914 0.0805 0.6617; 0.8459 0.9166 0.6596; 0.1620 0.4171 0.6595; 0.3519 0.5837 0.6263; 0.6556 0.0822 0.6254; 0.3074 0.9159 0.6230; 0.6959 0.4184 0.6221; 0.3360 0.2500 0.6203; 0.6569 0.7499 0.6193; 0.1531 0.4174 0.5849; 0.8499 0.9154 0.5843; 0.8016 0.2504 0.5818; 0.1970 0.7494 0.5815; 0.8492 0.5839 0.5783; 0.1528 0.0830 0.5780; 0.3446 0.2503 0.5447; 0.6549 0.7500 0.5442; 0.3074 0.5833 0.5409; 0.6936 0.0836 0.5408; 0.6527 0.4167 0.5376; 0.3484 0.9166 0.5375; 0.8468 0.5832 0.5034; 0.1540 0.0834 0.5031; 0.1932 0.4166 0.5003; 0.8072 0.9168 0.4999; 0.8464 0.2500 0.4970; 0.1536 0.7501 0.4967; 0.6521 0.4167 0.4626; 0.3477 0.9166 0.4625; 0.3067 0.2498 0.4593; 0.6930 0.7500 0.4592; 0.3455 0.5833 0.4559; 0.6558 0.0831 0.4554; 0.8475 0.2504 0.4221; 0.1513 0.7494 0.4218; 0.8035 0.5839 0.4186; 0.1988 0.0830 0.4183; 0.1505 0.4180 0.4158; 0.8474 0.9159 0.4152; 0.3436 0.5834 0.3808; 0.6644 0.0833 0.3799; 0.3047 0.9149 0.3781; 0.6931 0.4174 0.3771; 0.3447 0.2511 0.3747; 0.6487 0.7496 0.3738; 0.8387 0.9162 0.3407; 0.1544 0.4167 0.3405; 0.8089 0.2527 0.3384; 0.1897 0.7492 0.3368; 0.1847 0.0758 0.3339; 0.8433 0.5857 0.3339; 0.3520 0.2406 0.3001; 0.6517 0.7509 0.2974; 0.2941 0.5833 0.2951; 0.7716 0.0930 0.2925; 0.6557 0.4201 0.2924; 0.3309 0.9151 0.2921"}}, "notes_on_the_results": {"doubts": ["It was cut through a plane of cations, which left at least one face grooved or stepped, with its outer plane only partly filled. Its layers here are equal groups of cations in order of their heights as cut, and one may span two planes. Its faces have since rearranged, and a cation has moved by 2.5 Å.", "The bare film that its change counts from lies on another cut of the crystal, so that change includes rearranging the film from one cut to the other."]}, "run_times": ["a crystal's r²SCAN+rVV10 relaxation in VASP, with steps from PET-MAD (10 atoms): 409 s on 8 vCPUs (AMD EPYC).", "a search of the faces with the learned potential PET-MAD, 10 runs (120 to 126 atoms): 269 to 1,105 s each on 16 vCPUs (AMD EPYC, Intel Xeon).", "a film's r²SCAN+rVV10 relaxation in VASP, with steps from PET-MAD, 14 runs (120 to 126 atoms): 899 to 1,824 s each on 32 vCPUs (AMD EPYC, Intel Xeon).", "relaxations with the learned potential PET-MAD, 6 runs (120 to 126 atoms): 40 to 69 s each on 8 vCPUs (AMD EPYC, Intel Xeon).", "a film's single points in VASP, in r²SCAN+rVV10, r²SCAN, PBEsol and the LDA, with Bader's charges by critic2, 2 runs (120 to 126 atoms): 1,621 to 2,493 s each on 32 vCPUs (AMD EPYC).", "a crystal's single points in VASP, in r²SCAN+rVV10, r²SCAN, PBEsol and the LDA, with Bader's charges by critic2, 2 runs (10 atoms): 185 to 321 s each on 8 vCPUs (AMD EPYC).", "a molecule's r²SCAN+rVV10 relaxation in VASP, and its single points in the other functionals, 2 runs (2 to 3 atoms): 457 to 496 s each on 16 vCPUs (AMD EPYC).", "a crystal's one-shot HSE06 single point in VASP, after one in r²SCAN+rVV10 (10 atoms): 212 s on 8 vCPUs (AMD EPYC).", "a crystal's one-shot HSE06 single point in VASP, after one in r²SCAN+rVV10 (10 atoms): 375 s on 16 vCPUs (AMD EPYC)."]}